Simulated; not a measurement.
{"title": "SbH₃(g) → SbH₂* + H*, at an adatom and the nearest rest atom (bare Si and bare Si) on Si(111)-2×2 with adatoms", "sort": "dissociative adsorption", "process": "epitaxy on Si from the vapour, or its doping, pretreatment or contamination", "equation": "SbH₃(g) → SbH₂* + H*", "surface": "Si(111)-2×2 with adatoms: one adatom over a second-layer atom (the T4 site) and one rest atom in each 2×2 unit, as a model of the clean face's larger reconstruction. It is clean. The site is an adatom and the nearest rest atom (Si and Si), which are bare. In the equation, * marks a group on the surface.", "molecules": ["stibine"], "series": [{"series": "dissociative adsorption, as the reaction changes (crystal: Si; face: (111)-2×2 with adatoms; cover of the other sites: none; at an adatom and the nearest rest atom (bare Si and bare Si))", "what_changes": "the reaction", "here": "SbH₃(g) → SbH₂* + H*"}, {"series": "dissociative adsorption, as the face changes (reaction: SbH₃(g) → SbH₂* + H*; crystal: Si; cover of the other sites: none)", "what_changes": "the face", "here": "(111)-2×2 with adatoms, at an adatom and the nearest rest atom (bare Si and bare Si)"}, {"series": "dissociative adsorption, as the crystal changes (reaction: SbH₃(g) → SbH₂* + H*; face: (111)-2×2 with adatoms; cover of the other sites: none; site: an adatom and the nearest rest atom)", "what_changes": "the crystal", "here": "Si, at an adatom and the nearest rest atom (bare Si and bare Si)"}], "method": {"slab": "The slab has 8 atomic layers, and was built at the bulk's r²SCAN+rVV10 lattice constants. Its lowest two layers are held, as is the underside's ending of H. The top's reconstruction and cover were chosen, and weren't tested against others. For this record DFT relaxed all but the 36 held atoms of the slab's 111 (Si₉₉H₁₂), in a periodic cell of 13.31 by 13.31 Å at 60° (1.54 nm²) that is 30 Å high. Any DFT that went into making the slab beforehand, as for its lattice constants, was done in our DFT code, another plane-wave PAW code.", "dft": "Plane-wave PAW DFT in VASP 6.6.1, with a cutoff of 500 eV, a 2×2 mesh of k-points shifted from Γ by 0.5 and 0.5 of a step, Gaussian smearing of 0.02 eV and a dipole correction. Each gas is one molecule in a box, at the same cutoff. The PAW datasets are VASP's H_GW, Sb_GW and Si, whose projectors are applied in real space on slabs. Structures were converged on r²SCAN+rVV10's own forces, to 0.03 eV/Å unless a doubt says otherwise, by our optimiser, in which a learned potential only chooses the next point. Each energy is then a single point from a fresh start, with its total moment held at a whole number. Where a closed shell on a slab had orbitals that polarise easily, or a narrow gap, a start with opposed moments was tried too, and a triplet if that won, if the gap was narrow or, in r²SCAN+rVV10, if one atom had filled and empty levels close together. A molecule with a small gap was tried at other total moments. Other methods began from r²SCAN+rVV10's moments, and on a slab kept an open shell's total. The lowest state is given, and that search can miss a lower one. The values in HSE06-D3(BJ), rev-vdW-DF2 and RPBE are such single points on r²SCAN+rVV10's structures, and not those methods' own minima or saddles. RPBE has no dispersion term, so can put a state that dispersion binds, as it does a large adsorbed molecule, far too high. Short launches in RPBE start each run, seed its spins, and print the charges of r²SCAN+rVV10's orbitals, which they then hold still. Their energies and forces, of which VASP can warn, aren't used.", "search": "Paths were searched with the potential PET-MAD (PET-MAD-S 1.6, learned from r²SCAN without spin), with D3(BJ) added. From 4 choices of reacting atoms it relaxed 99 poses with the bonds half made, tried to climb from 14 of them to saddles, and drove the bonds from 10 other starts, and found 13 paths, repeats included. The choices were of these sorts: SbH₂ goes to the Si adatom and H to the Si rest atom; SbH₂ goes to the Si rest atom and H to the Si adatom. 3 of the lowest paths were then tried in DFT. A path, or another reaction altogether, may exist.", "zero_point_terms": "They are harmonic, from the vibrations of 13 atoms at and around the reacting bonds, with all the others held. Each is for r²SCAN+rVV10's own states, and needn't suit a method whose value is between others. DFT's are from central differences of 0.03 Å, which soften the turning of an X–H, so that a free H₂'s or HF's reads up to about 200i cm⁻¹. "}, "known_errors": ["This sort of step missed our check against measurements. Against 3 measured activation energies of hydrides' and HCl's sticking on Si(001) and Ge(001), with zero-point terms added and the lowest of our mechanisms for each, r²SCAN+rVV10 was off by 0.33 eV on average (98% of their mean size), and too low in each. On the same structures the error was 0.26 eV (77%) in HSE06-D3(BJ), 0.21 eV (62%) in rev-vdW-DF2, 0.19 eV (57%) in RPBE. An apparent activation energy of sticking is only a rough measure of the saddle's energy from the gas. These checks, and any counts of repeated searches, are from calculations in our DFT code, another code. On our DFT code's structures for 81 cases, VASP's barriers and energies differed from that code's by a mean 0.016 eV in r²SCAN+rVV10 (1.4% of their mean size), by 0.009 eV or less in HSE06-D3(BJ) and RPBE (under 1%), and by 0.031 eV in rev-vdW-DF2 (3%). In the 38 quickest of 64 cases that were repeated whole, r²SCAN+rVV10's values differed by a median 0.013 eV (1%). But three of those searches ended with another path or site, and had values up to fourfold, or 1.5 eV, apart.", "In 94 random steps of this kind, a second search with two to four times the tries found a path more than 0.1 eV lower, or one with no barrier, in 6, where barriers averaged 1.0 eV. Six slower ones hadn't ended, and neither search can find a mechanism that wasn't among its routes.", "In our DFT code, a finer k-mesh moved barriers and reaction energies by under 0.01 eV on average (under 1%), and by 0.17 eV at most.", "Energies are electronic ones, extrapolated to no smearing, with no zero-point, thermal or entropy terms and no spin–orbit coupling. They hold for this slab and coverage, and the slab's size wasn't varied for this case."], "doubts": ["Some of these results are doubtful; see the notes after them."], "reacting_bonds": {"where_the_product's_search_began": "SbH₂ goes to the Si rest atom and H to the Si adatom", "bonds_to_form": ["Sb112–Si3", "H113–Si110"], "bonds_to_break": ["Sb112–H113"]}, "outcome": "No path for this step was found, so the barrier is unknown. One search ended thus: “The search hadn't ended after 173 DFT calculations.” The product is the lowest that a separate search with the potential found, relaxed by DFT.", "values": [{"quantity": "barrier", "definition": "No path was found.", "eV": null}, {"quantity": "adsorption energy, with the surface already a radical", "definition": "The energy of the adsorbed complex less that of the reactants apart. In that state the surface already has unpaired spins, so the gas isn't merely adsorbed. Only places near the reacting sites were searched.", "eV": {"r²SCAN+rVV10": -0.29, "HSE06-D3(BJ)": -0.57, "rev-vdW-DF2": -0.14, "RPBE": 0.36}, "agreement": "The slab's 3 methods with dispersion agree on the sign, and span 0.43 eV, or 148% of r²SCAN+rVV10's value. RPBE, without dispersion, has the opposite sign to r²SCAN+rVV10.", "zero_point_term_to_add_eV": {"r²SCAN+rVV10": 0.05}}, {"quantity": "reaction energy", "definition": "The energy of the surface after the step less that of the reactants apart. It's negative where the step releases energy.", "eV": {"r²SCAN+rVV10": -2.34, "HSE06-D3(BJ)": -2.63, "rev-vdW-DF2": -2.15, "RPBE": -1.66}, "agreement": "The slab's 3 methods with dispersion agree on the sign, and span 0.48 eV, or 21% of r²SCAN+rVV10's value. RPBE, without dispersion, has the same sign as r²SCAN+rVV10.", "zero_point_term_to_add_eV": {"r²SCAN+rVV10": 0.08}}], "notes": ["HSE06-D3(BJ)'s values, and any that build on them, are less sure for the adsorbed complex, where r²SCAN+rVV10's gap is under 0.3 eV, since exact exchange on so few k-points can open a false gap.", "HSE06-D3(BJ)'s exact exchange is on VASP's coarser grid (PRECFOCK = Fast). "], "states": {"about": "All of these are r²SCAN+rVV10's, unless a key names another method. An atom's number is its place in the cell, and a bonded neighbour is any atom within about 1.3 times the sum of the covalent radii, which at a saddle can be a mere contact. Energies count from the surface before the step, with any arriving gas far away. Stiff vibrations are the harmonic ones above 1300 cm⁻¹, of the atoms around the reacting bonds alone. An atom's moment is that within its Voronoi cell. A slab's gap and edges are those of the whole thin slab at its k-points, surface states and underside included, so they aren't the material's own. Those points omit Γ, so they can overstate even the slab's gap, and serve only to compare states. Where a molecule has no bound empty level, its LUMO is a state of its box. The dipole is the whole cell's, and is positive where its positive end is on top. Bader's charges are left out where their basins were doubtful, and on a slab with covalent bonds between like atoms, where their signs can mislead. Hirshfeld's are on another scale, and are usually several times smaller. ", "in_order": [{"state": "the surface before the step", "is": "a minimum", "bonded_neighbours_Å": {"Si3": "Si17 2.35, Si15 2.35, Si14 2.35", "Si110": "Si16 2.40, Si2 2.47, Si4 2.47, Si6 2.47"}, "hirshfeld_charges_e": {"Si3": -0.12, "Si110": 0.06}, "gap_eV": {"r²SCAN+rVV10": 0.78, "HSE06-D3(BJ)": 1.11}, "band_edges_from_the_vacuum_eV": {"r²SCAN+rVV10": {"highest_filled": -5.12, "lowest_empty": -4.34}, "HSE06-D3(BJ)": {"highest_filled": -5.26, "lowest_empty": -4.16}}, "dipole_e_Å": -0.23}, {"state": "the arriving gas", "is": "a molecule of SbH₃", "lengths_Å": {"Sb112–H113": 1.72}, "stiff_vibrations_per_cm": [1964, 1965, 1966], "bonded_neighbours_Å": {"Sb112": "H114 1.72, H113 1.72, H115 1.72", "H113": "Sb112 1.72"}, "hirshfeld_charges_e": {"Sb112": 0.2, "H113": -0.07}, "homo_lumo_gap_eV": {"r²SCAN+rVV10": 6.01, "HSE06-D3(BJ)": 6.41}}, {"state": "the adsorbed complex", "is": "a minimum off the path, the lowest that was found with the gas whole, which may lie at another site", "energy_eV": -0.29, "lengths_Å": {"Sb112–H113": 1.7, "Sb112–Si3": 2.61, "Sb112–Si15": 3.81}, "stiff_vibrations_per_cm": [1993, 2015, 2027], "bonded_neighbours_Å": {"Si3": "Si17 2.33, Si15 2.33, Si14 2.33, Sb112 2.61", "Si15": "Si3 2.33, Si27 2.39, Si5 2.39, Si1 2.39", "Sb112": "H113 1.70, H115 1.70, H114 1.70, Si3 2.61", "H113": "Sb112 1.70"}, "hirshfeld_charges_e": {"Si3": 0.03, "Si15": -0.01, "Sb112": 0.42, "H113": -0.02}, "moments_muB": {"cell": 2.0, "Si109": 0.27, "Si111": 0.21, "Si110": 0.17, "Si1": 0.11}, "gap_eV": {"r²SCAN+rVV10": 0.1, "HSE06-D3(BJ)": 0.19}, "dipole_e_Å": 0.27}, {"state": "the surface after the step", "is": "a minimum", "energy_eV": -2.34, "lengths_Å": {"Sb112–Si3": 2.6, "H113–Si110": 1.5, "Sb112–H113": 4.26}, "stiff_vibrations_per_cm": [1914, 1918, 2121], "bonded_neighbours_Å": {"Si3": "Si15 2.33, Si17 2.33, Si14 2.34, Sb112 2.60", "Si110": "H113 1.50, Si6 2.45, Si2 2.45, Si4 2.45, Si16 2.68", "Sb112": "H114 1.72, H115 1.72, Si3 2.60", "H113": "Si110 1.50"}, "hirshfeld_charges_e": {"Si3": -0.02, "Si110": 0.1, "Sb112": 0.17, "H113": -0.07}, "gap_eV": {"r²SCAN+rVV10": 0.7, "HSE06-D3(BJ)": 1.01}, "band_edges_from_the_vacuum_eV": {"r²SCAN+rVV10": {"highest_filled": -4.96, "lowest_empty": -4.26}, "HSE06-D3(BJ)": {"highest_filled": -5.1, "lowest_empty": -4.09}}, "dipole_e_Å": -0.08}]}, "structures": {"about": "Positions in Å of the reacting groups and the atoms that hold them, with the vacuum along +z. The slab is periodic in its plane, so two bonded atoms may be printed a cell apart. The minima and saddles are r²SCAN+rVV10's.", "the surface before the step": "Si2 8.93 0.10 17.56; Si3 5.55 1.92 18.16; Si4 12.09 1.93 17.56; Si6 8.93 3.75 17.56; Si14 6.58 0.13 17.05; Si15 3.47 1.93 17.05; Si16 9.98 1.93 16.44; Si17 6.58 3.72 17.05; Si110 9.98 1.92 18.84", "the surface after the step": "Si2 9.02 0.18 17.64; Si3 5.55 1.92 17.76; Si4 12.00 1.92 17.64; Si6 9.01 3.67 17.64; Si14 6.69 0.02 17.02; Si15 3.34 1.93 17.01; Si16 9.99 1.92 16.38; Si17 6.69 3.82 17.02; Si110 9.99 1.92 19.06; Sb112 5.72 1.93 20.36; H113 9.98 1.92 20.55; H114 4.57 0.65 20.46; H115 4.46 3.09 20.47"}, "notes_on_the_results": {"doubts": ["In the adsorbed complex the surface's own atoms have moments of 2.0 μB in all, where they had almost none. So an electron has already passed, or a bond has opened, and any value that counts from that state isn't from the unreacted gas.", "One of the potential's lowest adsorbed complexes reacted as DFT relaxed it, by this step or another, so there may be a way with no barrier, or a deeper well before the saddle."]}, "run_times": ["relaxations with the learned potential PET-MAD and D3(BJ) (111 atoms): 51 s on 8 vCPUs (AMD EPYC).", "search for the step's paths with the learned potential PET-MAD and D3(BJ) (115 atoms): 3,376 s on 16 vCPUs (AMD EPYC).", "r²SCAN+rVV10 relaxation in VASP, with the learned potential PET-MAD choosing the steps, 6 runs (111 to 115 atoms): 983 to 3,881 s each on 32 vCPUs (AMD EPYC, Intel Xeon).", "r²SCAN+rVV10 single point in VASP, after a rough start in RPBE, 6 runs (111 to 115 atoms): 579 to 5,267 s each on 32 vCPUs (AMD EPYC, Intel Xeon).", "r²SCAN+rVV10 relaxation of a molecule in VASP, with the learned potential PET-MAD choosing the steps (4 atoms): 80 s on 8 vCPUs (AMD EPYC).", "r²SCAN+rVV10 single point of a molecule in VASP, after a rough start in RPBE (4 atoms): 142 s on 8 vCPUs (AMD EPYC).", "r²SCAN+rVV10 search for saddles and their ends in VASP, with the learned potential PET-MAD choosing the steps (115 atoms): 86,801 s on 32 vCPUs (Intel Xeon).", "search for the lowest product with the learned potential PET-MAD and D3(BJ) (115 atoms): 281 s on 16 vCPUs (AMD EPYC).", "rev-vdW-DF2 single point of a molecule in VASP, after a rough start in RPBE (4 atoms): 56 s on 8 vCPUs (Intel Xeon).", "RPBE single point of a molecule in VASP, after a rough start in RPBE (4 atoms): 19 s on 8 vCPUs (AMD EPYC).", "HSE06-D3(BJ) single point of a molecule in VASP, after a rough start in RPBE (4 atoms): 43 s on 8 vCPUs (Intel Xeon).", "rev-vdW-DF2 single point in VASP, after a rough start in RPBE, 3 runs (111 to 115 atoms): 499 to 958 s each on 32 vCPUs (AMD EPYC, Intel Xeon).", "RPBE single point in VASP, after a rough start in RPBE, 3 runs (111 to 115 atoms): 174 to 582 s each on 32 vCPUs (AMD EPYC, Intel Xeon).", "HSE06-D3(BJ) single point in VASP, after a rough start in RPBE, 3 runs (111 to 115 atoms): 2,052 to 29,955 s each on 32 vCPUs (Intel Xeon).", "r²SCAN+rVV10 force constants by finite differences in VASP, 3 runs (111 to 115 atoms): 13,526 to 43,832 s each on 32 vCPUs (AMD EPYC).", "r²SCAN+rVV10 force constants by finite differences in VASP (4 atoms): 841 s on 8 vCPUs (Intel Xeon)."]}